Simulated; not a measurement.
{"formula": "Pr2SiO4Te", "space_group": "Pbcm", "property": "infrared spectrum", "method": {"name": "r²SCAN, from the harmonic vibrations at Γ and the Born charges", "program": "our DFT code", "known_error": "In our tests of r²SCAN on 200 measured infrared and Raman lines of 41 crystals, half of the frequencies were within 1.6% and nine in ten within 7%, soft ones worst, but no intensity was compared with a measurement; none of those tests used our PAW files with 4f in the core."}, "notes": ["By symmetry, the optical modes are 12Ag + 14B1g + 12B2g + 10B3g, seen in Raman spectra alone; 11B1u + 13B2u + 11B3u, seen in infrared spectra alone; and 10Au, seen in neither.", "Only a few kinds of bond are examined in naming a mode's motion, so it may also stretch others.", "The lines are at their harmonic, transverse frequencies. Stability away from Γ wasn't calculated. Intensities are areas, averaged over directions and for a mole of the formula as it's written. A relative one has the largest as 100, and is null where symmetry forbids the line. Brackets give the direction of the field that is absorbed. Only the main shares of the kinetic energy are given.", "The values leave out spin–orbit coupling.", "The remaining notes are on the crystal's structure and ground state.", "Pr is calculated as trivalent, with its 4f electrons held in the core, so their moment and levels are left out. Its PAW file is pslibrary's, regenerated with an added f projector that was set by agreement with VASP.", "Pr's filled 4f level can really lie above the anions' bands, and narrow the gap greatly.", "The gap in r²SCAN is usually too narrow, unless a real 4f level lies inside it.", "The ground state's values with spin–orbit coupling are our DFT code's without it, plus the changes that VASP finds in r²SCAN, since our DFT code can't add it with our PAW files that hold 4f electrons in the core."], "structure": {"cell": {"a": 6.373, "b": 7.293, "c": 11.302}, "sites": [["Pr", "4c", 0.1115, 0.25, 0], ["Pr", "4d", 0.3877, 0.5405, 0.25], ["Si", "4c", 0.6127, 0.25, 0], ["O", "8e", 0.234, 0.5794, 0.0356], ["O", "8e", 0.453, 0.2289, 0.614], ["Te", "4d", 0.0976, 0.9259, 0.25]], "relaxed_in": "r²SCAN", "starting_structure": "a measured one from the Crystallography Open Database"}, "values": {"infrared_active_lines": 35, "strongest_line_cm-1": 907, "its_intensity_km_per_mol": 1079, "total_intensity_km_per_mol": 6441, "highest_polar_longitudinal_frequency_cm-1": 953, "lines": [{"frequency_cm-1": 46, "symmetry": "B1u (∥ c)", "relative_intensity": 5, "raman_active": false, "kinetic_energy": "Pr 85%"}, {"frequency_cm-1": 56, "symmetry": "B2u (∥ b)", "relative_intensity": 7, "raman_active": false, "kinetic_energy": "Te 55%, Pr 44%"}, {"frequency_cm-1": 58, "symmetry": "Ag", "relative_intensity": null, "raman_active": true, "kinetic_energy": "Te 88%"}, {"frequency_cm-1": 60, "symmetry": "B2g", "relative_intensity": null, "raman_active": true, "kinetic_energy": "Pr 50%, Te 45%"}, {"frequency_cm-1": 68, "symmetry": "B1g", "relative_intensity": null, "raman_active": true, "kinetic_energy": "Pr 80%, Te 18%"}, {"frequency_cm-1": 84, "symmetry": "B1g", "relative_intensity": null, "raman_active": true, "kinetic_energy": "Pr 78%, Te 21%"}, {"frequency_cm-1": 87, "symmetry": "Au", "relative_intensity": null, "raman_active": false, "kinetic_energy": "Pr 71%, O 17%"}, {"frequency_cm-1": 96, "symmetry": "B2u (∥ b)", "relative_intensity": 0, "raman_active": false, "kinetic_energy": "Pr 63%, Te 35%"}, {"frequency_cm-1": 99, "symmetry": "B1g", "relative_intensity": null, "raman_active": true, "kinetic_energy": "Te 91%"}, {"frequency_cm-1": 101, "symmetry": "B2g", "relative_intensity": null, "raman_active": true, "kinetic_energy": "Pr 91%"}, {"frequency_cm-1": 102, "symmetry": "Au", "relative_intensity": null, "raman_active": false, "kinetic_energy": "Te 96%"}, {"frequency_cm-1": 103, "symmetry": "B3g", "relative_intensity": null, "raman_active": true, "kinetic_energy": "Te 53%, Pr 37%"}, {"frequency_cm-1": 104, "symmetry": "Ag", "relative_intensity": null, "raman_active": true, "kinetic_energy": "Pr 57%, Te 41%"}, {"frequency_cm-1": 105, "symmetry": "Ag", "relative_intensity": null, "raman_active": true, "kinetic_energy": "Pr 83%"}, {"frequency_cm-1": 106, "symmetry": "B3u (∥ a)", "relative_intensity": 2, "raman_active": false, "kinetic_energy": "Te 93%"}, {"frequency_cm-1": 108, "symmetry": "B2u (∥ b)", "relative_intensity": 0, "raman_active": false, "kinetic_energy": "Pr 82%, Te 15%"}, {"frequency_cm-1": 110, "symmetry": "B1u (∥ c)", "relative_intensity": 14, "raman_active": false, "kinetic_energy": "Te 61%, Pr 36%"}, {"frequency_cm-1": 111, "symmetry": "B2g", "relative_intensity": null, "raman_active": true, "kinetic_energy": "Pr 50%, Te 47%"}, {"frequency_cm-1": 116, "symmetry": "B3g", "relative_intensity": null, "raman_active": true, "kinetic_energy": "Pr 52%, Te 41%"}, {"frequency_cm-1": 117, "symmetry": "B3u (∥ a)", "relative_intensity": 0, "raman_active": false, "kinetic_energy": "Pr 80%"}, {"frequency_cm-1": 121, "symmetry": "B1u (∥ c)", "relative_intensity": 3, "raman_active": false, "kinetic_energy": "Pr 90%"}, {"frequency_cm-1": 123, "symmetry": "B2u (∥ b)", "relative_intensity": 1, "raman_active": false, "kinetic_energy": "Pr 75%, Te 20%"}, {"frequency_cm-1": 125, "symmetry": "Ag", "relative_intensity": null, "raman_active": true, "kinetic_energy": "Pr 82%"}, {"frequency_cm-1": 131, "symmetry": "Au", "relative_intensity": null, "raman_active": false, "kinetic_energy": "Pr 97%"}, {"frequency_cm-1": 132, "symmetry": "B1g", "relative_intensity": null, "raman_active": true, "kinetic_energy": "Pr 48%, Te 42%"}, {"frequency_cm-1": 139, "symmetry": "B2u (∥ b)", "relative_intensity": 0, "raman_active": false, "kinetic_energy": "Te 49%, Pr 49%"}, {"frequency_cm-1": 140, "symmetry": "Ag", "relative_intensity": null, "raman_active": true, "kinetic_energy": "Te 52%, Pr 46%"}, {"frequency_cm-1": 142, "symmetry": "B3u (∥ a)", "relative_intensity": 15, "raman_active": false, "kinetic_energy": "Te 67%, Pr 32%"}, {"frequency_cm-1": 142, "symmetry": "B1g", "relative_intensity": null, "raman_active": true, "kinetic_energy": "Pr 78%, Te 20%"}, {"frequency_cm-1": 144, "symmetry": "B2g", "relative_intensity": null, "raman_active": true, "kinetic_energy": "Pr 96%"}, {"frequency_cm-1": 163, "symmetry": "B1g", "relative_intensity": null, "raman_active": true, "kinetic_energy": "Pr 91%"}, {"frequency_cm-1": 170, "symmetry": "B3g", "relative_intensity": null, "raman_active": true, "kinetic_energy": "Pr 93%"}, {"frequency_cm-1": 177, "symmetry": "B3u (∥ a)", "relative_intensity": 0, "raman_active": false, "kinetic_energy": "Pr 98%"}, {"frequency_cm-1": 190, "symmetry": "B1u (∥ c)", "relative_intensity": 2, "raman_active": false, "kinetic_energy": "O 55%, Si 33%", "motion": "shifts SiO₄ groups"}, {"frequency_cm-1": 202, "symmetry": "B2u (∥ b)", "relative_intensity": 43, "raman_active": false, "kinetic_energy": "O 48%, Si 29%, Pr 22%", "motion": "shifts SiO₄ groups"}, {"frequency_cm-1": 206, "symmetry": "B2g", "relative_intensity": null, "raman_active": true, "kinetic_energy": "O 58%, Si 36%", "motion": "shifts SiO₄ groups"}, {"frequency_cm-1": 215, "symmetry": "B1g", "relative_intensity": null, "raman_active": true, "kinetic_energy": "O 57%, Si 35%", "motion": "shifts SiO₄ groups"}, {"frequency_cm-1": 221, "symmetry": "B2g", "relative_intensity": null, "raman_active": true, "kinetic_energy": "O 92%", "motion": "turns SiO₄ groups"}, {"frequency_cm-1": 232, "symmetry": "B1g", "relative_intensity": null, "raman_active": true, "kinetic_energy": "O 94%", "motion": "turns SiO₄ groups"}, {"frequency_cm-1": 232, "symmetry": "B3g", "relative_intensity": null, "raman_active": true, "kinetic_energy": "O 72%"}, {"frequency_cm-1": 239, "symmetry": "Ag", "relative_intensity": null, "raman_active": true, "kinetic_energy": "O 69%, Si 17%", "motion": "shifts SiO₄ groups"}, {"frequency_cm-1": 242, "symmetry": "B1u (∥ c)", "relative_intensity": 48, "raman_active": false, "kinetic_energy": "O 62%, Pr 18%, Si 17%", "motion": "shifts SiO₄ groups"}, {"frequency_cm-1": 248, "symmetry": "Au", "relative_intensity": null, "raman_active": false, "kinetic_energy": "O 69%, Pr 20%", "motion": "stretches Pr–O"}, {"frequency_cm-1": 252, "symmetry": "B3u (∥ a)", "relative_intensity": 41, "raman_active": false, "kinetic_energy": "O 78%", "motion": "stretches Pr–O"}, {"frequency_cm-1": 262, "symmetry": "B3u (∥ a)", "relative_intensity": 24, "raman_active": false, "kinetic_energy": "O 79%"}, {"frequency_cm-1": 262, "symmetry": "Au", "relative_intensity": null, "raman_active": false, "kinetic_energy": "O 88%", "motion": "turns SiO₄ groups"}, {"frequency_cm-1": 264, "symmetry": "B2g", "relative_intensity": null, "raman_active": true, "kinetic_energy": "O 82%", "motion": "stretches Pr–O"}, {"frequency_cm-1": 265, "symmetry": "B1u (∥ c)", "relative_intensity": 0, "raman_active": false, "kinetic_energy": "O 97%", "motion": "turns SiO₄ groups"}, {"frequency_cm-1": 268, "symmetry": "B2u (∥ b)", "relative_intensity": 6, "raman_active": false, "kinetic_energy": "O 76%, Si 18%"}, {"frequency_cm-1": 275, "symmetry": "B1g", "relative_intensity": null, "raman_active": true, "kinetic_energy": "O 78%, Si 20%", "motion": "stretches Pr–O"}, {"frequency_cm-1": 287, "symmetry": "B2u (∥ b)", "relative_intensity": 1, "raman_active": false, "kinetic_energy": "O 79%, Si 19%", "motion": "turns SiO₄ groups"}, {"frequency_cm-1": 293, "symmetry": "Ag", "relative_intensity": null, "raman_active": true, "kinetic_energy": "O 89%", "motion": "turns SiO₄ groups"}, {"frequency_cm-1": 293, "symmetry": "B3g", "relative_intensity": null, "raman_active": true, "kinetic_energy": "O 89%", "motion": "turns SiO₄ groups"}, {"frequency_cm-1": 304, "symmetry": "B2g", "relative_intensity": null, "raman_active": true, "kinetic_energy": "O 82%, Si 15%", "motion": "turns SiO₄ groups"}, {"frequency_cm-1": 320, "symmetry": "B1g", "relative_intensity": null, "raman_active": true, "kinetic_energy": "O 79%, Si 16%", "motion": "turns SiO₄ groups"}, {"frequency_cm-1": 345, "symmetry": "B1u (∥ c)", "relative_intensity": 2, "raman_active": false, "kinetic_energy": "O 96%", "motion": "turns SiO₄ groups"}, {"frequency_cm-1": 350, "symmetry": "B2u (∥ b)", "relative_intensity": 0, "raman_active": false, "kinetic_energy": "O 94%", "motion": "turns SiO₄ groups"}, {"frequency_cm-1": 352, "symmetry": "Ag", "relative_intensity": null, "raman_active": true, "kinetic_energy": "O 97%", "motion": "bends SiO₄ groups"}, {"frequency_cm-1": 355, "symmetry": "B3g", "relative_intensity": null, "raman_active": true, "kinetic_energy": "O 98%", "motion": "bends SiO₄ groups"}, {"frequency_cm-1": 356, "symmetry": "Au", "relative_intensity": null, "raman_active": false, "kinetic_energy": "O 99%", "motion": "bends SiO₄ groups"}, {"frequency_cm-1": 373, "symmetry": "B3u (∥ a)", "relative_intensity": 0, "raman_active": false, "kinetic_energy": "O 98%", "motion": "bends SiO₄ groups"}, {"frequency_cm-1": 420, "symmetry": "B1u (∥ c)", "relative_intensity": 19, "raman_active": false, "kinetic_energy": "O 78%, Si 22%", "motion": "bends SiO₄ groups"}, {"frequency_cm-1": 439, "symmetry": "B3g", "relative_intensity": null, "raman_active": true, "kinetic_energy": "O 97%", "motion": "bends SiO₄ groups"}, {"frequency_cm-1": 439, "symmetry": "B2u (∥ b)", "relative_intensity": 23, "raman_active": false, "kinetic_energy": "O 79%, Si 20%", "motion": "bends SiO₄ groups"}, {"frequency_cm-1": 450, "symmetry": "B2g", "relative_intensity": null, "raman_active": true, "kinetic_energy": "O 80%, Si 20%", "motion": "bends SiO₄ groups"}, {"frequency_cm-1": 455, "symmetry": "B1g", "relative_intensity": null, "raman_active": true, "kinetic_energy": "O 79%, Si 20%", "motion": "bends SiO₄ groups"}, {"frequency_cm-1": 457, "symmetry": "Ag", "relative_intensity": null, "raman_active": true, "kinetic_energy": "O 99%", "motion": "bends SiO₄ groups"}, {"frequency_cm-1": 483, "symmetry": "Au", "relative_intensity": null, "raman_active": false, "kinetic_energy": "O 94%", "motion": "bends SiO₄ groups"}, {"frequency_cm-1": 506, "symmetry": "B3u (∥ a)", "relative_intensity": 1, "raman_active": false, "kinetic_energy": "O 92%", "motion": "bends SiO₄ groups"}, {"frequency_cm-1": 512, "symmetry": "Au", "relative_intensity": null, "raman_active": false, "kinetic_energy": "O 78%, Si 21%", "motion": "bends SiO₄ groups"}, {"frequency_cm-1": 517, "symmetry": "B1u (∥ c)", "relative_intensity": 28, "raman_active": false, "kinetic_energy": "O 73%, Si 26%", "motion": "bends SiO₄ groups"}, {"frequency_cm-1": 519, "symmetry": "B3u (∥ a)", "relative_intensity": 33, "raman_active": false, "kinetic_energy": "O 79%, Si 19%", "motion": "bends SiO₄ groups"}, {"frequency_cm-1": 538, "symmetry": "B2u (∥ b)", "relative_intensity": 3, "raman_active": false, "kinetic_energy": "O 85%", "motion": "bends SiO₄ groups"}, {"frequency_cm-1": 542, "symmetry": "B2g", "relative_intensity": null, "raman_active": true, "kinetic_energy": "O 82%, Si 17%", "motion": "bends SiO₄ groups"}, {"frequency_cm-1": 543, "symmetry": "Ag", "relative_intensity": null, "raman_active": true, "kinetic_energy": "O 78%, Si 21%", "motion": "bends SiO₄ groups"}, {"frequency_cm-1": 543, "symmetry": "B3g", "relative_intensity": null, "raman_active": true, "kinetic_energy": "O 78%, Si 21%", "motion": "bends SiO₄ groups"}, {"frequency_cm-1": 565, "symmetry": "B1g", "relative_intensity": null, "raman_active": true, "kinetic_energy": "O 85%", "motion": "bends SiO₄ groups"}, {"frequency_cm-1": 805, "symmetry": "B1u (∥ c)", "relative_intensity": 51, "raman_active": false, "kinetic_energy": "O 58%, Si 42%", "motion": "stretches Si–O antisymmetrically"}, {"frequency_cm-1": 809, "symmetry": "Au", "relative_intensity": null, "raman_active": false, "kinetic_energy": "O 97%", "motion": "stretches Si–O symmetrically"}, {"frequency_cm-1": 816, "symmetry": "B3g", "relative_intensity": null, "raman_active": true, "kinetic_energy": "O 95%", "motion": "stretches Si–O"}, {"frequency_cm-1": 818, "symmetry": "B3u (∥ a)", "relative_intensity": 6, "raman_active": false, "kinetic_energy": "O 98%", "motion": "stretches Si–O symmetrically"}, {"frequency_cm-1": 819, "symmetry": "B2g", "relative_intensity": null, "raman_active": true, "kinetic_energy": "O 59%, Si 41%", "motion": "stretches Si–O antisymmetrically"}, {"frequency_cm-1": 819, "symmetry": "Ag", "relative_intensity": null, "raman_active": true, "kinetic_energy": "O 98%", "motion": "stretches Si–O symmetrically"}, {"frequency_cm-1": 833, "symmetry": "B2u (∥ b)", "relative_intensity": 58, "raman_active": false, "kinetic_energy": "O 61%, Si 39%", "motion": "stretches Si–O antisymmetrically"}, {"frequency_cm-1": 834, "symmetry": "B1g", "relative_intensity": null, "raman_active": true, "kinetic_energy": "O 60%, Si 40%", "motion": "stretches Si–O antisymmetrically"}, {"frequency_cm-1": 894, "symmetry": "B3g", "relative_intensity": null, "raman_active": true, "kinetic_energy": "O 59%, Si 41%", "motion": "stretches Si–O antisymmetrically"}, {"frequency_cm-1": 900, "symmetry": "B1u (∥ c)", "relative_intensity": 43, "raman_active": false, "kinetic_energy": "O 55%, Si 45%", "motion": "stretches Si–O antisymmetrically"}, {"frequency_cm-1": 903, "symmetry": "B2g", "relative_intensity": null, "raman_active": true, "kinetic_energy": "O 52%, Si 47%", "motion": "stretches Si–O antisymmetrically"}, {"frequency_cm-1": 903, "symmetry": "Au", "relative_intensity": null, "raman_active": false, "kinetic_energy": "O 56%, Si 44%", "motion": "stretches Si–O antisymmetrically"}, {"frequency_cm-1": 904, "symmetry": "Ag", "relative_intensity": null, "raman_active": true, "kinetic_energy": "O 56%, Si 43%", "motion": "stretches Si–O antisymmetrically"}, {"frequency_cm-1": 907, "symmetry": "B1g", "relative_intensity": null, "raman_active": true, "kinetic_energy": "O 53%, Si 47%", "motion": "stretches Si–O antisymmetrically"}, {"frequency_cm-1": 907, "symmetry": "B3u (∥ a)", "relative_intensity": 100, "raman_active": false, "kinetic_energy": "O 55%, Si 44%", "motion": "stretches Si–O antisymmetrically"}, {"frequency_cm-1": 937, "symmetry": "B2u (∥ b)", "relative_intensity": 19, "raman_active": false, "kinetic_energy": "O 53%, Si 47%", "motion": "stretches Si–O antisymmetrically"}]}, "ground_state": {"method": "r²SCAN", "program": "our DFT code", "energy_above_hull_meV_per_atom": 0, "magnetic_order_without_4f_moments": "none"}, "notes_on_the_results": {"notes": ["The Born charges, as means over directions and each element's atoms, are 4.23 for Pr, 3.39 for Si, −2.41 for O and −2.23 for Te. A line's dipole needn't follow from the mean Born charges, since their principal values run from 2.64 to 3.80 for Si and from −2.84 to −1.90 for O."]}, "run_times": {"this_property": ["Our DFT code, r²SCAN DFPT Γ-point phonons, permittivity and Born charges with their ground state (32 atoms, 36 k-points, 192-point k-mesh for the field's response in a reduced basis): 26 min on 16 vCPUs (Intel Xeon)."]}}